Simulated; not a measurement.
{"formula": "LaNbO4", "space_group": "P2/c", "property": "Bader charges", "method": {"name": "r²SCAN, with Bader's analysis of the density", "program": "our DFT code", "known_error": "In our tests on over 100 crystals, our DFT code's and VASP's mean charges of an element differed by 0.01 e in the median, and by about 0.3 e at most, in perchlorates, where our DFT code's match a calculation with all the electrons."}, "notes": ["Sites are numbered by element in the order of the structure's list, and are given only where an element's atoms differ by 0.05 e or more.", "A Bader charge is not an oxidation state: in a salt it's usually smaller, and in an alloy it also counts how the atoms share the space.", "Our own script averages the atoms' charges, and gives any maximum of the density on a bond between two like atoms of a non-metal or metalloid to those atoms.", "The remaining notes are on the crystal's structure and ground state.", "In a wide-gap oxide of Ti, V, Nb, Ta, Mo or W, the gap in r²SCAN is typically 0 to 15% below the measured edge of absorption, by our tests."], "caution": "The crystal's structure or ground state is in some doubt; see the notes after the results.", "values": {"mean_charges_e": {"La": 2.23, "Nb": 2.8, "O": -1.26}, "charges_of_unlike_sites_e": {"O1": -1.21, "O2": -1.3}, "mean_basin_volumes_Å3": {"La": 17.5, "Nb": 9.7, "O": 13.9}}, "structure": {"cell": {"a": 5.299, "b": 5.711, "c": 5.496, "beta": 95.76}, "sites": [["La", "2e", 0, 0.2396, 0.25], ["Nb", "2f", 0.5, 0.69, 0.25], ["O", "4g", 0.2627, 0.0981, 0.6105], ["O", "4g", 0.275, 0.4393, 0.9834]], "relaxed_in": "r²SCAN", "starting_structure": "a calculated one from the Alexandria database"}, "ground_state": {"method": "r²SCAN", "program": "our DFT code", "energy_above_hull_meV_per_atom": 7, "magnetic_order": "none"}, "notes_on_the_results": {"notes": ["The remaining notes are on the crystal's structure and ground state.", "The crystal lies 7 meV per atom above another structure of this formula, a measured one (COD 1525401) in space group C2/c."]}, "run_times": {"this_property": ["Our DFT code, r²SCAN single point with Bader charges (12 atoms, 224 k-points): 13 s on 4 vCPUs (AMD EPYC)."]}}